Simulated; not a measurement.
{"series": "Capture at the (+1/0) level of O_i in silicon, alone and with a neighbouring defect", "what_changes": "the neighbour", "about": "These values are gathered from the members' own records, and the series may have further members that aren't given here. A pair of members is compared in the methods that have both. The methods disagree on it if two put it in opposite orders, each by more than any stated margin, and it's otherwise too close to tell if one is within that margin. Signs are counted likewise. A percentage is null where the mean size is within the margin. Agreement between methods doesn't show that they're right.", "quantities": [{"quantity": "the level above the valence band, in eV", "methods_and_checks": ["DFT, in supercells of 120 to 224 sites, with the screened hybrid HSE06, r²SCAN with 1/ε∞ of exact exchange (DD-r²SCAN), the middle-range hybrid HISS and plain r²SCAN. Each has its own band edges and its own curves, along the line between the two charges' minima. A small v is a vacancy. HSE06's levels passed their lab check, missing 55 measured ones, mostly in Si, Ge and GaN, by 0.13 eV on average (10% of the gap), while HISS's and r²SCAN's failed it. HSE06's differences within a host missed by 0.14 eV, nearly their own mean size, its only three in oxides were about 0.4 eV too shallow, and no gate oxide or silicon nitride was checked."], "members": [{"member": "v_Si–O_i", "note": "Its own record has further notes. It's outside the gap in r²SCAN.", "DD-r²SCAN": 0.09, "HISS": 0.36}, {"member": "H_i–O_i", "note": "0 is never the stable charge.", "DD-r²SCAN": 0.89, "HISS": 1.23, "r²SCAN": 0.64}, {"member": "C_i–O_i", "DD-r²SCAN": 0.38, "HISS": 0.58, "r²SCAN": 0.18}, {"member": "N_Si–O_i", "note": "Its own record has further notes. It's outside the gap in r²SCAN.", "r²SCAN": 0.0}, {"member": "N_i–O_i", "note": "0 is never the stable charge. Its own record has further notes.", "DD-r²SCAN": 0.99, "HISS": 1.32, "r²SCAN": 0.76}, {"member": "F_i–O_i", "note": "0 is never the stable charge.", "DD-r²SCAN": 0.99, "HISS": 1.33, "r²SCAN": 0.75}, {"member": "Al_Si–O_i", "note": "0 is never the stable charge. Its own record has further notes. It's outside the gap in r²SCAN.", "DD-r²SCAN": 0.14, "HISS": 0.43, "r²SCAN": -0.08}, {"member": "Se_Si–O_i", "DD-r²SCAN": 0.92, "HISS": 1.28, "r²SCAN": 0.63}, {"member": "In_Si–O_i", "note": "Its own record has further notes. It's outside the gap in r²SCAN.", "DD-r²SCAN": 0.06, "r²SCAN": -0.08}, {"member": "Te_Si–O_i", "note": "Its own record has further notes.", "DD-r²SCAN": 1.0, "HISS": 1.33, "r²SCAN": 0.69}, {"member": "Pt_Si–O_i", "note": "It's outside the gap in r²SCAN.", "r²SCAN": -0.01}, {"member": "Au_Si–O_i", "HISS": 0.36, "r²SCAN": 0.14}]}, {"quantity": "the mean of the two charges' relaxation energies, in eV", "methods_and_checks": ["DFT, in supercells of 120 to 224 sites, with the screened hybrid HSE06, r²SCAN with 1/ε∞ of exact exchange (DD-r²SCAN), the middle-range hybrid HISS and plain r²SCAN. Each has its own band edges and its own curves, along the line between the two charges' minima. A small v is a vacancy. These missed their lab check: 20 in HSE06, mostly in GaN, were too large by 0.17 eV on average (53% of their mean), as an offset and not a factor, though changes within a host were good to 28%."], "members": [{"member": "v_Si–O_i", "note": "Its own record has further notes. HSE06's, DD-r²SCAN's, HISS's and r²SCAN's rest on an extended curve.", "DD-r²SCAN": 0.4, "HISS": 0.58}, {"member": "H_i–O_i", "note": "0 is never the stable charge.", "DD-r²SCAN": 0.08, "r²SCAN": 0.05}, {"member": "C_i–O_i", "HISS": 0.13, "r²SCAN": 0.08}, {"member": "N_Si–O_i", "note": "Its own record has further notes.", "DD-r²SCAN": 0.42, "HISS": 0.55, "r²SCAN": 0.35}, {"member": "N_i–O_i", "note": "0 is never the stable charge. Its own record has further notes. HSE06's, DD-r²SCAN's, HISS's and r²SCAN's rest on an extended curve."}, {"member": "F_i–O_i", "note": "0 is never the stable charge. HSE06's, DD-r²SCAN's, HISS's and r²SCAN's rest on an extended curve.", "DD-r²SCAN": 0.42}, {"member": "Al_Si–O_i", "note": "0 is never the stable charge. Its own record has further notes. HSE06's, DD-r²SCAN's, HISS's and r²SCAN's rest on an extended curve."}, {"member": "Se_Si–O_i", "DD-r²SCAN": 0.02, "HISS": 0.05, "r²SCAN": 0.02}, {"member": "In_Si–O_i", "note": "Its own record has further notes.", "HISS": 0.35}, {"member": "Te_Si–O_i", "note": "Its own record has further notes.", "DD-r²SCAN": 0.01, "HISS": 0.01, "r²SCAN": 0.01}, {"member": "Pt_Si–O_i", "HISS": 0.15, "r²SCAN": 0.08}, {"member": "Au_Si–O_i", "DD-r²SCAN": 0.09, "r²SCAN": 0.07}]}, {"quantity": "the classical barrier to capturing an electron, in eV, where the level is in the gap and the curves give one under 2.5", "methods_and_checks": ["DFT, in supercells of 120 to 224 sites, with the screened hybrid HSE06, r²SCAN with 1/ε∞ of exact exchange (DD-r²SCAN), the middle-range hybrid HISS and plain r²SCAN. Each has its own band edges and its own curves, along the line between the two charges' minima. A small v is a vacancy. These missed their lab check: half of 16 in HSE06 were 0.12 to 2.3 eV where the measured activation energy is under 0.09, so a high one doesn't show that the real capture is slow."], "members": [{"member": "v_Si–O_i", "note": "Its own record has further notes. HSE06's is not found, as the level stops moving."}, {"member": "H_i–O_i", "note": "0 is never the stable charge. HSE06's, DD-r²SCAN's, HISS's and r²SCAN's rest on an extended curve."}, {"member": "C_i–O_i"}, {"member": "N_Si–O_i", "note": "Its own record has further notes. HSE06's is not found, as the level stops moving. In HSE06 the carrier moves to other atoms on the way to the conduction band, and the curves follow it."}, {"member": "N_i–O_i", "note": "0 is never the stable charge. Its own record has further notes. HSE06's, DD-r²SCAN's, HISS's and r²SCAN's rest on an extended curve."}, {"member": "F_i–O_i", "note": "0 is never the stable charge. HSE06's, DD-r²SCAN's, HISS's and r²SCAN's rest on an extended curve.", "DD-r²SCAN": 0.03, "HISS": 0.08, "r²SCAN": 0.07}, {"member": "Al_Si–O_i", "note": "0 is never the stable charge. Its own record has further notes. HSE06's, DD-r²SCAN's and HISS's rest on an extended curve.", "DD-r²SCAN": 0.0, "HISS": 0.01}, {"member": "Se_Si–O_i", "note": "HSE06's, DD-r²SCAN's and r²SCAN's rest on an extended curve."}, {"member": "In_Si–O_i", "note": "Its own record has further notes. HSE06's is not found, as the level stops moving."}, {"member": "Te_Si–O_i", "note": "Its own record has further notes. HSE06's is 0.2 to 0.3, by where the extension begins. r²SCAN's rests on an extended curve."}, {"member": "Pt_Si–O_i", "note": "HSE06's and DD-r²SCAN's rest on an extended curve."}, {"member": "Au_Si–O_i", "note": "HSE06's, DD-r²SCAN's, HISS's and r²SCAN's rest on an extended curve."}]}, {"quantity": "the classical barrier to capturing a hole, in eV, where the level is in the gap and the curves give one under 2.5", "methods_and_checks": ["DFT, in supercells of 120 to 224 sites, with the screened hybrid HSE06, r²SCAN with 1/ε∞ of exact exchange (DD-r²SCAN), the middle-range hybrid HISS and plain r²SCAN. Each has its own band edges and its own curves, along the line between the two charges' minima. A small v is a vacancy. These missed their lab check: half of 16 in HSE06 were 0.12 to 2.3 eV where the measured activation energy is under 0.09, so a high one doesn't show that the real capture is slow."], "members": [{"member": "v_Si–O_i", "note": "Its own record has further notes.", "DD-r²SCAN": 0.08, "HISS": 0.05}, {"member": "H_i–O_i", "note": "0 is never the stable charge. HSE06's, DD-r²SCAN's and r²SCAN's rest on an extended curve."}, {"member": "C_i–O_i", "r²SCAN": 0.04}, {"member": "N_Si–O_i", "note": "Its own record has further notes.", "DD-r²SCAN": 0.03}, {"member": "N_i–O_i", "note": "0 is never the stable charge. Its own record has further notes.", "r²SCAN": 0.01}, {"member": "F_i–O_i", "note": "0 is never the stable charge.", "r²SCAN": 0.08}, {"member": "Al_Si–O_i", "note": "0 is never the stable charge. Its own record has further notes."}, {"member": "Se_Si–O_i", "note": "HSE06's is over 2.5."}, {"member": "In_Si–O_i", "note": "Its own record has further notes.", "DD-r²SCAN": 0.03, "HISS": 0.02}, {"member": "Te_Si–O_i", "note": "Its own record has further notes. HSE06's is over 2.5."}, {"member": "Pt_Si–O_i", "note": "DD-r²SCAN's and HISS's rest on an extended curve.", "DD-r²SCAN": 0.0, "HISS": 0.0}, {"member": "Au_Si–O_i", "note": "HISS's rests on an extended curve.", "r²SCAN": 0.03}]}]}